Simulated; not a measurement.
{"formula": "Rh2CoAl", "space_group": "P4/mmm", "property": "magnetic ground state among collinear orders", "method": {"name": "r²SCAN", "program": "dft", "known_error": "On metals of V to Ni other than oxides and halides in our tests, it told rightly whether a magnet has a net moment or is an antiferromagnet in 82 of 96, made strong magnets' net moments 14% too large on average, and gave moments to 13 of 22 that have no magnetic order. Its competing phases and elements may have used any of our builds. Put on one zero, their energies agreed within 0.13 meV per atom in nine of ten, but about one magnetic run in fifty ended in another state."}, "notes": ["The moments are spins alone, and a site's is that within a sphere whose radius is about 0.4 of its atom's shortest bond.", "Moments that are too large can reverse the polarisation's sign, as they do in iron.", "r²SCAN puts the magnetic metals Cr, Fe and Co too low in energy beside many of their compounds, so one that has been made can seem unstable, most of all where that element is among its competing phases.", "In our tests r²SCAN made most magnetic metals' net moments too large, a few by over half. A weak moment can be several times too large, and even a large one may not be real."], "caution": "Some of these results are doubtful; see the notes after them.", "structure": {"cell": {"a": 2.922, "c": 6.1}, "sites": [["Rh", "2g", 0, 0, 0.2554], ["Co", "1c", 0.5, 0.5, 0], ["Al", "1d", 0.5, 0.5, 0.5]], "relaxed_in": "r²SCAN", "starting_structure": "a calculated one from the Alexandria database"}, "values": {"magnetic_order": "ferromagnetic", "kind_of_order_is_decided_in_this_method": true, "net_moment_μB_per_formula_unit": 3.13, "magnetisation_T": 0.7, "site_moments_μB": {"Rh": 0.5, "Co": 2.31}, "spin_polarisation_at_fermi_level_percent": -72, "list_of_orders": [{"order": "parallel spins", "energy_meV_per_magnetic_atom": 0}, {"order": "spins opposed in none of the Co–Co pairs at 2.92 Å and half at 6.10 Å", "energy_meV_per_magnetic_atom": 41}, {"order": "spins opposed in none of the Co–Co pairs at 2.92 Å and all at 6.10 Å", "energy_meV_per_magnetic_atom": 59}, {"order": "spins opposed in 1/4 of the Co–Co pairs at 2.92 Å and none at 6.10 Å", "energy_meV_per_magnetic_atom": 123}, {"order": "spins opposed in all of the Co–Co pairs at 2.92 Å and none at 6.10 Å", "energy_meV_per_magnetic_atom": 221}]}, "ground_state": {"method": "r²SCAN", "program": "dft", "energy_above_hull_meV_per_atom": 50}, "notes_on_the_results": {"notes": ["By their coarse meshes of k-points, the list's energies can be several meV off.", "The polarisation is averaged over about 0.1 eV, and is negative since it favours the minority spin.", "This is the lowest state found from 11 collinear starts. The list's distances and energies, per Co, are from rougher runs with fewer k-points, on the structure relaxed from parallel spins. With the two compared states relaxed and with the full k-points, the best other state of short period (spins opposed in none of the pairs at 2.92 Å and all at 6.10 Å) lies 54 meV per Co higher. An order that turns over less often, as with two layers up and two down, or unevenly, as with one spin in four, lies closer to parallel spins, at +41 meV per Co in the rougher runs, but isn't counted as the best other state. The list leaves out further states, from +137 up."]}}